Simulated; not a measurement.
{"formula": "Rb2NaCrCl6", "space_group": "Fm-3m", "property": "altermagnetism and spin splitting", "method": {"name": "r²SCAN+U+rVV10 (U = 1 eV on Cr)", "program": "dft", "known_error": "Its classing of a given order agreed with a second analysis for all 137 antiferromagnets in our tests, so it is as sure as the calculated order and structure."}, "notes": ["The remaining notes are on the crystal's structure and ground state.", "In our tests on five chlorides and bromides, the gap in r²SCAN with a U was up to 1.5 eV too narrow.", "r²SCAN+U+rVV10 can choose the wrong magnetic order, or give one to a crystal that really has none."], "structure": {"cell": {"a": 10.052}, "sites": [["Rb", "8c", 0.25, 0.25, 0.25], ["Na", "4a", 0, 0, 0], ["Cr", "4b", 0.5, 0.5, 0.5], ["Cl", "24e", 0.266, 0, 0]], "relaxed_in": "r²SCAN+U+rVV10 (U = 1 eV on Cr)", "starting_structure": "a calculated one from the Materials Project"}, "values": {"is_altermagnet": false, "largest_spin_moment_within_a_sphere_μB": 2.72}, "ground_state": {"method": "r²SCAN+U+rVV10", "program": "dft", "energy_above_hull_meV_per_atom": 0, "magnetic_order": "antiferromagnetic"}, "notes_on_the_results": {"notes": ["In the calculated order, spins are opposed in 2/3 of the Cr–Cr pairs at 7.11 Å and in none at 10.05 Å. The real crystal's pattern can be another.", "It isn't an altermagnet, since a translation takes one spin's atoms to the other's, which makes the two spins' bands the same at every k-point. None of the orders that were searched is one.", "The remaining notes are on the crystal's structure and ground state.", "The spins lie 7.1 Å or more apart and hardly couple, so they would be paramagnetic at all but the lowest temperatures."]}}